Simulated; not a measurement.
{"material": "amorphous As₁₄Se₈₆", "family": "selector and phase-change alloys", "design": {"base": "Se", "second": "As", "second_percent": 14, "third": null, "third_percent": 0, "fourth": null, "fourth_percent": 0}, "nominal_atomic_percent": {"As": 14.0, "Se": 86.0}, "method": "One cell of this glass, which learned potentials quenched from the melt and DFT then relaxed. One cell's values scatter about the glass's. The melts were cooled under a load, which was chosen to bring six trial glasses near their measured densities. So fast a quench leaves more disorder than a real glass has, and the composition may really crystallise or unmix. VASP then calculated the cells in r²SCAN+rVV10 at one k-point, without spin. A cell counts as relaxed if no force is over 0.15 eV/Å. A learned potential proposes how the ions follow a strain or a field, and directions in which it slides are pinned. That can leave one cell's modulus a fifth too high. The moduli are Voigt's averages, an upper bound. Neighbours are counted within 0.4 Å of the sum of their covalent radii but not across four-membered rings, and their means are over the atoms. The mean bond length averages each kind of bond's median. The formation energy is from the elements' crystals and molecules, whose runs had their own cutoff and k-meshes, with no correction. The electrons' responses are plain r²SCAN's. The spectrum is of independent electrons on a finer mesh, with the empty bands raised by HSE06's shift. Tauc's line is fitted where α is 100,000 to 400,000 per cm. The index is at 1550 nm, from that spectrum alone. The index leaves out the defects' absorption, below the Tauc gap or under 0.25 eV in r²SCAN. A nearly gapless cell's index can be a fifth from the others'.", "check_against_measurements": {"summary": "Against measurements on chalcogenide films and glasses, this method's mean error, and its root-mean-square error in a change, were: density 3% low and 4% (32 cases, and 1 with no value); Young's modulus 14% low and 20% (32 cases); index 7% high and 11% (18 cases); dielectric constant κ 4% high and 24% (8 cases, and 2 with no value); Tauc gap 22% low and 29% (27 cases). Over amorphous materials of all sorts, they were 1% high and 2% for 50 bond lengths, and 1% high and 13% for 53 coordination numbers. Between like materials the Tauc gap did no better than predicting no change. There were too few cases to judge dielectric constant κ. No formation energy or thermal conductivity was compared.", "properties": {"density": {"bar": "met", "least_change_taken_as_resolved": "10%"}, "Young's modulus": {"bar": "missed, with an error in a change of 20%, against a bar of 13% and 44% for predicting no change", "least_change_taken_as_resolved": "22%"}, "refractive index": {"bar": "missed, with an error in a change of 11%, against a bar of 3.5% and 22% for predicting no change", "least_change_taken_as_resolved": "13%"}, "mean bond length": {"bar": "missed, with an error in a change of 2.7% among films, against a bar of 2% and 22% for predicting no change", "least_change_taken_as_resolved": "4%"}, "mean coordination number": {"bar": "missed, with an error in a change of 13% (15% among films), against a bar of 10% and 69% for predicting no change", "least_change_taken_as_resolved": "17%"}}, "failed": {"Tauc gap, between like materials": "an error in a change of 29%, against a bar of 9% and 24% for predicting no change"}}, "atoms_in_the_cell": {"As": 14, "Se": 86}, "density_g_per_cm3": 4.138, "youngs_modulus_gpa": 10.359, "mean_coordination": 2.14, "mean_bond_length_angstrom": 2.385, "formation_energy_ev_per_atom": 0.05, "bulk_modulus_gpa": 9.415, "shear_modulus_gpa": 3.934, "failures": [], "structure_from_the_learned_potential": {"cubic_cell_side_angstrom": 14.415, "positions_angstrom": {"As": [[1.079, 10.856, 2.44], [11.953, 12.835, 6.289], [1.144, 4.947, 3.337], [3.475, 4.157, 10.742], [12.574, 11.427, 10.932], [9.492, 5.22, 12.89], [0.242, 6.827, 0.509], [7.997, 6.272, 9.135], [6.4, 11.298, 5.722], [8.631, 12.115, 3.211], [13.589, 0.175, 3.321], [8.746, 8.883, 1.295], [7.033, 7.892, 6.06], [3.351, 11.039, 14.206]], "Se": [[0.891, 2.358, 6.722], [7.321, 2.862, 0.187], [8.607, 3.03, 12.545], [5.882, 11.686, 8.138], [10.564, 7.413, 0.579], [4.594, 0.953, 3.844], [10.005, 10.554, 12.841], [11.148, 3.591, 4.039], [3.623, 1.762, 11.213], [11.561, 6.502, 10.318], [3.049, 10.266, 5.427], [11.717, 10.457, 6.039], [1.375, 14.21, 0.422], [5.253, 6.344, 3.218], [12.84, 1.673, 14.143], [7.476, 3.114, 3.173], [3.651, 2.433, 2.285], [14.37, 13.106, 6.581], [1.239, 9.97, 0.156], [6.804, 10.777, 2.659], [13.096, 1.538, 6.331], [6.403, 11.874, 13.687], [8.787, 9.798, 8.301], [2.969, 11.932, 12.036], [0.577, 6.314, 12.565], [11.135, 9.984, 8.255], [12.615, 3.876, 13.367], [5.162, 4.961, 7.752], [2.814, 6.978, 12.471], [11.699, 13.22, 3.934], [3.179, 12.994, 1.263], [9.356, 1.982, 3.831], [2.8, 9.348, 3.283], [12.266, 7.155, 5.171], [0.626, 8.805, 10.327], [1.227, 5.636, 6.718], [9.925, 1.104, 8.174], [2.364, 8.486, 8.806], [11.202, 1.624, 1.424], [0.551, 2.854, 10.527], [9.03, 6.908, 7.08], [13.082, 5.048, 0.957], [2.822, 5.081, 5.07], [7.469, 6.524, 12.428], [5.868, 2.32, 5.232], [8.115, 14.002, 1.72], [5.722, 4.508, 9.971], [1.346, 2.642, 2.64], [9.505, 5.33, 0.895], [6.966, 5.894, 4.727], [13.757, 13.3, 1.25], [6.372, 6.701, 1.144], [5.054, 8.571, 0.371], [8.324, 8.024, 10.761], [0.901, 13.258, 4.451], [7.827, 13.159, 5.294], [5.98, 1.023, 14.133], [14.141, 10.731, 9.254], [8.1, 2.129, 9.158], [10.012, 14.173, 0.434], [9.892, 4.903, 9.781], [14.126, 12.172, 12.581], [13.339, 9.865, 2.977], [10.716, 13.89, 9.714], [5.331, 7.351, 7.723], [9.165, 8.848, 3.702], [7.978, 11.888, 9.149], [5.277, 12.594, 11.773], [2.309, 5.997, 1.518], [3.801, 1.736, 13.556], [6.381, 0.566, 8.48], [10.288, 6.776, 4.005], [10.297, 10.714, 0.745], [13.095, 14.225, 9.563], [12.958, 3.374, 9.551], [13.944, 7.653, 3.619], [13.19, 5.626, 8.879], [14.208, 14.381, 11.612], [4.248, 12.278, 5.222], [3.805, 4.904, 12.989], [11.905, 9.391, 12.068], [1.563, 1.511, 8.749], [4.737, 1.775, 7.43], [6.566, 9.53, 13.269], [1.211, 7.974, 6.82], [11.802, 3.533, 6.257]]}}, "structure_relaxed_by_dft": {"cubic_cell_side_angstrom": 14.653, "positions_angstrom": {"As": [[1.042, 10.725, 2.467], [11.829, 13.079, 6.623], [1.359, 4.895, 3.439], [3.427, 4.176, 10.784], [12.736, 11.78, 11.008], [9.861, 5.426, 13.436], [0.379, 6.796, 0.73], [8.249, 6.248, 9.598], [6.459, 11.52, 5.472], [8.842, 12.493, 3.071], [13.896, 14.363, 3.607], [9.465, 9.035, 1.158], [7.325, 7.88, 6.415], [3.343, 11.193, 14.511]], "Se": [[1.002, 2.36, 6.547], [7.431, 2.916, 0.466], [9.184, 3.097, 13.604], [6.156, 11.875, 7.877], [11.398, 7.69, 0.796], [5.063, 0.982, 3.543], [10.249, 10.807, 13.09], [11.48, 3.618, 3.685], [3.299, 1.762, 11.126], [11.859, 6.525, 10.64], [3.139, 10.181, 5.367], [11.781, 10.749, 6.1], [1.243, 14.185, 0.802], [5.28, 6.765, 3.479], [13.324, 1.539, 0.395], [7.96, 3.816, 2.636], [3.87, 2.421, 2.145], [14.242, 13.404, 6.933], [1.151, 10.174, 0.11], [7.039, 10.967, 2.344], [13.423, 1.658, 6.128], [6.481, 11.829, 0.2], [9.026, 9.893, 8.547], [2.903, 12.448, 12.49], [0.478, 6.464, 12.975], [11.356, 10.106, 8.328], [13.293, 3.595, 13.905], [5.323, 5.09, 7.956], [2.765, 6.886, 12.741], [11.605, 13.94, 4.392], [3.095, 12.998, 1.529], [9.318, 2.601, 4.094], [2.765, 9.192, 3.245], [12.32, 7.475, 5.388], [0.622, 8.98, 10.51], [1.272, 5.699, 6.82], [10.088, 1.442, 8.289], [2.29, 8.639, 8.919], [11.305, 1.347, 1.508], [0.36, 3.1, 10.304], [9.236, 6.793, 7.453], [13.402, 5.065, 1.108], [2.96, 5.235, 5.236], [7.776, 6.51, 12.854], [5.956, 2.454, 5.169], [8.266, 14.421, 1.712], [5.727, 4.494, 10.195], [1.632, 2.552, 2.869], [9.985, 5.826, 1.166], [6.907, 5.985, 4.952], [13.875, 13.117, 1.509], [6.544, 6.902, 1.417], [5.133, 8.27, 0.101], [8.529, 8.044, 11.209], [0.391, 12.67, 4.866], [7.652, 13.538, 4.948], [5.76, 0.175, 13.312], [14.451, 10.987, 9.484], [8.16, 2.357, 9.229], [9.949, 14.524, 0.127], [10.162, 4.937, 10.299], [14.008, 12.8, 12.764], [13.486, 9.668, 2.721], [10.738, 14.49, 9.918], [5.556, 7.463, 8.038], [9.361, 9.043, 3.642], [8.302, 12.19, 8.699], [5.1, 12.978, 11.922], [2.516, 5.899, 1.568], [3.806, 1.433, 13.414], [6.555, 0.734, 8.523], [10.335, 6.991, 4.215], [10.636, 11.142, 0.731], [13.098, 0.021, 9.675], [13.073, 3.615, 9.138], [14.014, 7.621, 3.776], [13.156, 5.927, 8.759], [14.097, 0.345, 11.744], [4.201, 12.262, 5.085], [3.654, 4.731, 13.111], [12.185, 9.768, 12.239], [1.46, 1.632, 8.698], [4.975, 1.874, 7.239], [6.585, 9.768, 13.693], [1.135, 8.047, 6.937], [12.34, 3.795, 5.83]]}}, "run_times": ["melt and quench on a learned NEP in LAMMPS, and an anneal on PET-MAD-S 1.6, 6 runs (100 atoms): 725 to 1,108 s each on 4 vCPUs (AMD EPYC, Intel Xeon).", "r²SCAN+rVV10 relaxation in VASP, 6 runs (100 atoms): 564 to 3,057 s each on 16 vCPUs (AMD EPYC, Intel Xeon).", "r²SCAN response to a field in VASP, 3 runs (100 atoms): 1,364 to 3,310 s each on 16 vCPUs (AMD EPYC, Intel Xeon).", "r²SCAN+rVV10 force constants in VASP, 3 runs (100 atoms): 422 to 781 s each on 16 vCPUs (AMD EPYC, Intel Xeon).", "r²SCAN+rVV10 elastic constants in VASP, 5 runs (100 atoms): 684 to 1,525 s each on 16 vCPUs (AMD EPYC, Intel Xeon).", "HSE06 levels in VASP, 4 runs (100 atoms): 198 to 472 s each on 16 vCPUs (AMD EPYC, Intel Xeon).", "r²SCAN optical spectrum in VASP, 4 runs (100 atoms): 577 to 844 s each on 16 vCPUs (AMD EPYC, Intel Xeon).", "r²SCAN response to a field in VASP, with no result: 3,125 s on 16 vCPUs (Intel Xeon).", "r²SCAN+rVV10 elastic constants in VASP, with no result: 1,231 s on 16 vCPUs (AMD EPYC)."]}